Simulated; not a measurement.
{"formula": "BN", "space_group": "R3m", "property": "refractive index and optical absorption", "method": {"name": "r²SCAN+rVV10 by independent particles, moved to HSE06's gap, without excitons, local fields, phonons or spin–orbit coupling", "program": "dft", "known_error": "In our tests on 54 crystals with direct gaps over 1.2 eV, it missed the refractive index measured below the gap by 3% on average, while Abbe numbers were about a quarter too high, and absorption near the edge was often only half the measured."}, "notes": ["Local fields would lower the index and the absorption most for light polarised perpendicular to its layers. In our tests on four layered semiconductors, that index less the one within the layers was 0.2 to 0.6 too high, so a large birefringence may be half the real one, and a small one many times too small or of the wrong sign.", "Coordinates of k are in the reciprocal axes of the conventional cell.", "The remaining notes are on the crystal's structure and ground state.", "The gap in r²SCAN+rVV10 is typically 20 to 30% too narrow, by our tests."], "values": {"refractive_index_at_long_wavelengths": 1.94, "electronic_permittivity": 3.76, "refractive_index_at_589_nm": 1.98, "refractive_index_at_589_nm_by_polarisation": {"across c": 2.1, "along c": 1.7}, "birefringence_at_long_wavelengths": 0.369, "birefringence_at_589_nm": 0.399, "abbe_number": 35, "onset_of_direct_absorption_at_1_per_μm_eV": 6.11, "onset_above_band_gap_eV": 0.71, "onset_of_direct_absorption_at_10_per_μm_eV": 6.11, "direct_absorption_at_589_nm_per_μm": 0, "efficiency_of_an_ideal_solar_cell_0.5_μm_thick_by_direct_absorption_percent": 0.0}, "measured": ["Measured on BN (cubic): electronic permittivity 4.5 (polycrystal, 298 K, hot-pressed compact of crystallites, infrared reflectivity oscillator analysis).", "Measured on BN (phase not stated): electronic permittivity 4.5.", "Measured on BN (F-43m): electronic permittivity 4.5.", "Measured on BN (zincblende, F-43m): refractive index 2.1.", "Measured on BN (hexagonal (h-BN), P63/mmc): refractive index 2.1 (in the basal plane).", "Measured on BN (phase not stated): refractive index 2.05 (along c, at 540-3540 GHz).", "Measured on BN (cubic (zincblende), F-43m): refractive index 2.117 (at 589 nm, 300 K).", "Measured on BN (P63/mmc): refractive index 1.5333 (single crystal, at 1000 nm, along c, imaging spectroscopic ellipsometry).", "Measured on BN (phase not stated): refractive index 2.117 (at 589 nm, cation coordination 4, mean if anisotropic).", "Measured on BN (phase not stated): refractive index 2.08 (in the basal plane, at 540-2400 GHz).", "Measured on BN (hexagonal layered (hBN), P63/mmc): size of the birefringence 0.9 (single crystal, at 250 nm, optically negative, imaging spectroscopic ellipsometry)."], "structure": {"cell": {"a": 2.5, "c": 9.759}, "sites": [["B", "3a", 0, 0, 0], ["N", "3a", 0, 0, 0.333]], "relaxed_in": "r²SCAN+rVV10", "starting_structure": "a calculated one from the Materials Project"}, "ground_state": {"method": "r²SCAN+rVV10", "program": "dft", "energy_above_hull_meV_per_atom": 0, "magnetic_order": "none"}, "notes_on_the_results": {"notes": ["Every transition is moved up by 0.79 eV, which makes the least direct gap 6.11 eV, as in HSE06. The band gap in HSE06 is 5.40 eV, and without phonons nothing is absorbed between the two.", "The transition across r²SCAN+rVV10's least direct gap, at a point near k = (0.33, 0.33, 0), is allowed: its Kane energy 2|p|²/m is 5.80 eV, as a mean over polarisations (8.4 across c and 0.68 along c).", "Up to 13 eV, the mean ε₂, smoothed, has peaks of 8.5 at 6.9 eV and 3.0 at 11.2 eV.", "The onsets share the error of HSE06's gap. In our tests on crystals other than halides to which it gave 4 to 6 eV, HSE06 missed 14 measured band gaps by 0.4 eV on average, nearly always too narrow, and 28 edges of absorption by as much, either way."]}, "run_times": {"this_property": ["HSE06 single point with band energies (2 atoms, 320 k-points, bands at 6 k-points): 5 s on 16 vCPUs (AMD EPYC).", "r²SCAN+rVV10 single point with independent-particle optics, 2 runs (2 atoms, 1,323 k-points): 3 s (1 k-point for the optics, 5 empty bands) and 13 s (6 empty bands) on 4 vCPUs (AMD EPYC).", "Together these used 2.4 vCPU-minutes."]}}